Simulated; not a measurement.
{"formula": "Sr4Ca4Mg", "space_group": "I4/mmm", "property": "Bader charges", "method": {"name": "r²SCAN, with Bader's analysis of the density", "program": "our DFT code", "known_error": "In our tests on over 100 crystals, our DFT code's and VASP's mean charges of an element differed by 0.01 e in the median, and by about 0.3 e at most, in perchlorates, where our DFT code's match a calculation with all the electrons."}, "notes": ["A Bader charge is not an oxidation state: in a salt it's usually smaller, and in an alloy it also counts how the atoms share the space.", "Our own script averages the atoms' charges, and gives any maximum of the density on a bond between two like atoms of a non-metal or metalloid to those atoms.", "Electrons between the atoms, as in an electride, count as an atom's unless the density has a maximum there."], "structure": {"cell": {"a": 11.899, "c": 5.824}, "sites": [["Sr", "8i", 0.3178, 0, 0], ["Ca", "8h", 0.3427, 0.3427, 0], ["Mg", "2a", 0, 0, 0]], "relaxed_in": "r²SCAN", "starting_structure": "a calculated one from the Alexandria database"}, "values": {"mean_charges_e": {"Sr": 0.87, "Ca": -0.32, "Mg": -2.18}, "mean_basin_volumes_Å3": {"Sr": 33.5, "Ca": 51.4, "Mg": 72.6}}, "ground_state": {"method": "r²SCAN", "program": "our DFT code", "energy_above_hull_meV_per_atom": 59, "magnetic_order": "none"}, "run_times": {"this_property": ["Our DFT code, r²SCAN single point with Bader charges (9 atoms, 320 k-points): 27 s on 4 vCPUs (AMD EPYC)."]}}